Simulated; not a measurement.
{"formula": "Tl3HgSe2", "space_group": "C2/m", "property": "relaxed structure and formation energy", "method": {"name": "r²SCAN+rVV10", "program": "our DFT code"}, "notes": ["A learned potential took the relaxation's first steps, and DFT finished it. No distortion of lower symmetry was looked for, except any that an order of spins or orbitals brings, so the crystal may be unstable against one.", "The values with spin–orbit coupling rest on a further run, with no atom moved. All the others leave it out. In our tests on six compounds, our DFT code and VASP differed by 0.01 eV per atom on average in the coupling's effect on the formation energy.", "The hull is built from a list of measured and predicted phases of these elements, in the same method. Most of those were relaxed by a learned potential and then loosely by DFT, which in a few left the potential's cell as it was.", "Without spin–orbit coupling, which lowers free atoms of Tl, Pb, Bi and Po, the cohesive energy is too high.", "The states at the Fermi level are averaged over about 0.1 eV.", "A label such as Tl1 counts that element's sites, in the structure's order.", "The formation energy is relative to hcp Tl, solid Hg and trigonal Se.", "Our list of phases has no other structure of this formula, so none was compared."], "values": {"formation_energy_eV_per_atom": -0.318, "energy_above_hull_meV_per_atom": 48, "cohesive_energy_eV_per_atom": 2.52, "band_gap_eV": 0.0, "states_at_fermi_level_per_eV_per_atom": 0.28, "unenhanced_sommerfeld_coefficient_mJ_per_K2_per_mol_of_atoms": 0.65, "density_g_per_cm3": 9.42, "volume_Å3_per_atom": 28.55, "magnetic_order": "none", "formation_energy_with_spin_orbit_eV_per_atom": -0.277, "band_gap_with_spin_orbit_eV": 0.0, "states_at_fermi_level_with_spin_orbit_per_eV_per_atom": 0.28, "dimensions_of_bonding": 3, "is_polar": false, "nearest_neighbours_Å": {"Hg–Se": 2.92, "Tl–Se": 2.95}, "neighbours": {"Tl1": "3 Se (2 at 2.95 and 1 at 3.07 Å), 1 Hg at 3.15 Å and 2 Tl at 3.37 Å", "Tl2": "3 Se (1 at 2.96 and 2 at 3.05 Å), 2 Hg at 3.09 Å and 1 Tl at 3.37 Å", "Tl3": "3 Se (2 at 2.98 and 1 at 2.99 Å) and 3 Tl (1 at 3.33 and 2 at 3.37 Å)", "Hg": "3 Se (2 at 2.92 and 1 at 2.96 Å) and 3 Tl (2 at 3.09 and 1 at 3.15 Å)", "Se1": "2 Hg at 2.92 Å and 4 Tl (2 at 2.98, 1 at 2.99 and 1 at 3.07 Å) [SeHg₂Tl₄ octahedron, angles 85 to 95°]", "Se2": "5 Tl (2 at 2.95, 1 at 2.96 and 2 at 3.05 Å) and 1 Hg at 2.96 Å [SeTl₅Hg octahedron, angles 85 to 96°]"}, "lowest_mixture_of_other_formulas": [{"formula": "Tl2Se", "space_group": "P3", "share_of_atoms": 0.667, "formation_energy_eV_per_atom": -0.424, "structure_is_by_analogy": true}, {"formula": "Tl2Hg3Se4", "space_group": "C2/c", "share_of_atoms": 0.25, "formation_energy_eV_per_atom": -0.333, "structure_is_from": "the Materials Project"}, {"formula": "Hg", "share_of_atoms": 0.083}], "energy_above_that_mixture_meV_per_atom": 48}, "structure": {"cell": {"a": 13.128, "b": 4.238, "c": 13.18, "beta": 110.83}, "sites": [["Tl", "4i", 0.1282, 0, 0.2285], ["Tl", "4i", 0.1371, 0, 0.5532], ["Tl", "4i", 0.3652, 0, 0.9676], ["Hg", "4i", 0.382, 0, 0.2837], ["Se", "4i", 0.1218, 0, 0.8698], ["Se", "4i", 0.377, 0, 0.6179]], "relaxed_in": "r²SCAN+rVV10", "before_relaxation": {"source": "a calculated one from the Alexandria database", "space_group": "C2/m", "cell": {"a": 13.497, "b": 4.352, "c": 13.565, "beta": 111.68}, "sites": [["Tl", "4i", 0.1242, 0, 0.2295], ["Tl", "4i", 0.1398, 0, 0.5496], ["Tl", "4i", 0.3637, 0, 0.9722], ["Hg", "4i", 0.3821, 0, 0.2828], ["Se", "4i", 0.1232, 0, 0.8698], ["Se", "4i", 0.3782, 0, 0.6188]]}}, "notes_on_the_results": {"notes": ["Through its 3 Se, Tl1 shares edges with 1 Tl and 2 Hg, and corners with 9 Tl (Tl–Se–Tl 85 to 179°). Through its 3 Se, Tl2 shares edges with 3 Tl, and corners with 6 Tl (Tl–Se–Tl 85 to 175°) and 3 Hg. Through its 3 Se, Tl3 shares edges with 2 Tl and 1 Hg, and corners with 5 Tl (Tl–Se–Tl 91 to 179°) and 4 Hg. Through its 3 Se, Hg shares edges with 3 Tl, and corners with 7 Tl and 2 Hg (Hg–Se–Hg 93°).", "No moments survive from a start with parallel spins.", "Its electrons could fill whole bands, but these overlap the next by at least 1.25 eV."], "on_the_method": {"known_error": "On compounds with a large volume per atom in our tests, it missed measured formation enthalpies by 0.06 eV per atom and volumes by 1.7% on average. Its competing phases and elements may have used any of our builds. Put on one zero, their energies agreed within 0.13 meV per atom in nine of ten, but about one magnetic run in fifty ended in another state."}}, "run_times": {"relaxation_and_ground_state": ["The learned potential PET-MAD, first guess at the structure, which DFT may not use (12 atoms): 15 s on 4 vCPUs (Intel Xeon).", "Our DFT code, r²SCAN+rVV10 single point (12 atoms, 36 k-points, spin-polarised): 33 s on 4 vCPUs (Intel Xeon).", "Our DFT code, r²SCAN+rVV10 single point, 3 runs (12 atoms): from 10 s (135 k-points, light settings) to 22 s (135 k-points, spin-polarised, light settings) on 16 vCPUs (Intel Xeon), summing to 54 s.", "Our DFT code, r²SCAN+rVV10 relaxation (12 atoms, 135 k-points, 6 steps): 70 s on 16 vCPUs (Intel Xeon).", "Our DFT code, r²SCAN+rVV10 single point with band energies (12 atoms, 144 k-points, bands at 232 k-points): 45 s on 16 vCPUs (Intel Xeon).", "Our DFT code, r²SCAN+rVV10 single point with density of states (12 atoms, 100 k-points, 800-point k-mesh for the density of states): 35 s on 16 vCPUs (Intel Xeon).", "Our DFT code, r²SCAN+rVV10+SOC single point with density of states (12 atoms, 100 k-points, 800-point k-mesh for the density of states): 1.9 min on 16 vCPUs (Intel Xeon).", "Together these used 87 vCPU-minutes."]}}